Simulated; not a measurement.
{"series": "Atoms on a site of S, in monolayer ZrS₂", "what_changes": "what is put in", "about": "These values are gathered from the members' own records, and the series may have further members that aren't given here. A pair of members is compared in the methods that have both. The methods disagree on it if two put it in opposite orders, each by more than any stated margin, and it's otherwise too close to tell if one is within that margin. Signs are counted likewise. A percentage is null where the mean size is within the margin. Agreement between methods doesn't show that they're right.", "quantities": [{"quantity": "the neutral defect's formation energy, with every element from its own phase, in eV", "methods_and_checks": ["Plane-wave DFT in our DFT code, of single defects or pairs in free-standing monolayers, in cells of 72 to 252 sites at Γ, with no spin–orbit coupling. Each charge's lowest shape and spin was searched for, and charged cells are corrected to a lone defect. HSE06, r²SCAN+rVV10 and rev-vdW-DF2 are relaxed on their own lattices. The screened hybrid, whose exact exchange follows the sheet's screening, is a single point on HSE06's structure. X_Y is X on a site of Y, v a vacancy, ad an adatom and i an interstitial. The levels missed their lab check, by about 15% of the gap against 12 that were measured on substrates, and ordered those no better than chance. HSE06's type of doping was right in 24 of 26 cases. No formation energy was checked against a measurement."], "members": [{"member": "v_S", "note": "A carrier spreads over the cell, so this value depends on the cell's size. In r²SCAN+rVV10 it moves by +0.24 eV from Γ to the zone's boundary.", "HSE06": 3.41, "r²SCAN+rVV10": 3.3, "rev-vdW-DF2": 2.78}, {"member": "H_S", "note": "A carrier spreads over the cell, so this value depends on the cell's size. In r²SCAN+rVV10 it moves by +0.13 eV from Γ to the zone's boundary.", "HSE06": 2.59, "r²SCAN+rVV10": 2.5, "rev-vdW-DF2": 2.19}, {"member": "B_S", "note": "A carrier spreads over the cell, so this value depends on the cell's size. In r²SCAN+rVV10 it moves by +0.12 eV from Γ to the zone's boundary.", "HSE06": 5.18, "r²SCAN+rVV10": 5.17, "rev-vdW-DF2": 4.68}, {"member": "C_S", "note": "At the charge 0 the same atoms were 0.4 eV lower as another defect, in HSE06, which isn't counted.", "HSE06": 5.1, "r²SCAN+rVV10": 5.15, "rev-vdW-DF2": 4.82}, {"member": "N_S", "note": "A carrier spreads over the cell, so this value depends on the cell's size. In r²SCAN+rVV10 it moves by +0.20 eV from Γ to the zone's boundary.", "HSE06": 2.25, "r²SCAN+rVV10": 1.77, "rev-vdW-DF2": 1.43}, {"member": "O_S", "HSE06": -2.28, "r²SCAN+rVV10": -2.47, "rev-vdW-DF2": -2.52}, {"member": "F_S", "note": "A carrier spreads over the cell, so this value depends on the cell's size. In r²SCAN+rVV10 it moves by +0.09 eV from Γ to the zone's boundary.", "HSE06": -1.96, "r²SCAN+rVV10": -2.29, "rev-vdW-DF2": -2.36}, {"member": "Al_S", "note": "The defect overlaps its images, so this value depends on the cell's size. In r²SCAN+rVV10 it moves by +0.20 eV from Γ to the zone's boundary. In r²SCAN+rVV10 and rev-vdW-DF2 a carrier spreads over the cell, unlike in HSE06.", "HSE06": 4.43, "r²SCAN+rVV10": 4.29, "rev-vdW-DF2": 3.54}, {"member": "Si_S", "note": "The defect overlaps its images, so this value depends on the cell's size. In r²SCAN+rVV10 it moves by +0.21 eV from Γ to the zone's boundary. In r²SCAN+rVV10 and rev-vdW-DF2 a carrier spreads over the cell, unlike in HSE06. At the charge 0, r²SCAN+rVV10 has another shape or spin than HSE06, and rev-vdW-DF2 starts from that.", "HSE06": 4.77, "r²SCAN+rVV10": 4.76, "rev-vdW-DF2": 3.99}, {"member": "P_S", "note": "In rev-vdW-DF2 a carrier spreads over the cell, unlike in HSE06.", "HSE06": 3.05, "r²SCAN+rVV10": 3.04, "rev-vdW-DF2": 2.84}, {"member": "Cl_S", "note": "A carrier spreads over the cell, so this value depends on the cell's size. In r²SCAN+rVV10 it moves by +0.09 eV from Γ to the zone's boundary.", "HSE06": -0.12, "r²SCAN+rVV10": -0.52, "rev-vdW-DF2": -0.6}, {"member": "Ti_S", "note": "At the charge 0 the same atoms were 1.1 eV lower as another defect, in HSE06, which isn't counted.", "HSE06": 4.09, "r²SCAN+rVV10": 4.26, "rev-vdW-DF2": 3.97}, {"member": "Ni_S", "note": "Its reservoir is a metal that HSE06 suits poorly. At the charge 0 the same atoms were 0.1 eV lower as another defect, in HSE06, which isn't counted.", "HSE06": 4.08, "r²SCAN+rVV10": 4.27, "rev-vdW-DF2": 3.62}, {"member": "Cu_S", "note": "A carrier spreads over the cell, so this value depends on the cell's size. In r²SCAN+rVV10 it moves by +0.15 eV from Γ to the zone's boundary.", "HSE06": 3.92, "r²SCAN+rVV10": 4.21, "rev-vdW-DF2": 3.49}, {"member": "Ga_S", "note": "A carrier spreads over the cell, so this value depends on the cell's size. In r²SCAN+rVV10 it moves by +0.17 eV from Γ to the zone's boundary.", "HSE06": 4.01, "r²SCAN+rVV10": 4.0, "rev-vdW-DF2": 3.18}, {"member": "Ge_S", "note": "A carrier spreads over the cell, so this value depends on the cell's size. In r²SCAN+rVV10 it moves by +0.17 eV from Γ to the zone's boundary.", "HSE06": 4.43, "r²SCAN+rVV10": 4.28, "rev-vdW-DF2": 3.46}, {"member": "As_S", "HSE06": 3.06, "r²SCAN+rVV10": 3.08, "rev-vdW-DF2": 2.89}, {"member": "Se_S", "HSE06": 0.3, "r²SCAN+rVV10": 0.36, "rev-vdW-DF2": 0.41}, {"member": "Br_S", "note": "A carrier spreads over the cell, so this value depends on the cell's size. In r²SCAN+rVV10 it moves by +0.09 eV from Γ to the zone's boundary.", "HSE06": 0.31, "r²SCAN+rVV10": 0.18, "rev-vdW-DF2": 0.08}, {"member": "Y_S", "note": "The defect overlaps its images, so this value depends on the cell's size. In r²SCAN+rVV10 it moves by +0.22 eV from Γ to the zone's boundary. In r²SCAN+rVV10, rev-vdW-DF2 and r²SCAN+rVV10 in VASP a carrier spreads over the cell, unlike in HSE06. At the charge 0, r²SCAN+rVV10 has another shape or spin than HSE06, and rev-vdW-DF2 starts from that. At the charge 0 the same atoms were 0.8 eV lower as another defect, in HSE06, which isn't counted.", "HSE06": 3.03, "r²SCAN+rVV10": 2.83, "rev-vdW-DF2": 2.29}, {"member": "Zr_S", "note": "The defect overlaps its images, so this value depends on the cell's size. In r²SCAN+rVV10 it moves by +0.16 eV from Γ to the zone's boundary. In r²SCAN+rVV10, rev-vdW-DF2 and r²SCAN+rVV10 in the large cell a carrier spreads over the cell, unlike in HSE06. At the charge 0, r²SCAN+rVV10 has another shape or spin than HSE06, and rev-vdW-DF2 starts from that. At the charge 0 the same atoms were 1.2 eV lower as another defect, in HSE06, which isn't counted.", "HSE06": 4.27, "r²SCAN+rVV10": 4.26, "rev-vdW-DF2": 3.7}, {"member": "Pd_S", "note": "Its reservoir is a metal that HSE06 suits poorly.", "HSE06": 2.67, "r²SCAN+rVV10": 3.13, "rev-vdW-DF2": 2.75}, {"member": "In_S", "note": "A carrier spreads over the cell, so this value depends on the cell's size. In r²SCAN+rVV10 it moves by +0.18 eV from Γ to the zone's boundary.", "HSE06": 3.75, "r²SCAN+rVV10": 3.63, "rev-vdW-DF2": 2.96}, {"member": "Sn_S", "note": "A carrier spreads over the cell, so this value depends on the cell's size. In r²SCAN+rVV10 it moves by +0.20 eV from Γ to the zone's boundary.", "HSE06": 3.97, "r²SCAN+rVV10": 3.76, "rev-vdW-DF2": 3.01}, {"member": "Sb_S", "HSE06": 3.37, "r²SCAN+rVV10": 3.38, "rev-vdW-DF2": 3.15}, {"member": "Te_S", "HSE06": 1.1, "r²SCAN+rVV10": 1.2, "rev-vdW-DF2": 1.17}, {"member": "I_S", "note": "A carrier spreads over the cell, so this value depends on the cell's size. In r²SCAN+rVV10 it moves by +0.09 eV from Γ to the zone's boundary.", "HSE06": 0.95, "r²SCAN+rVV10": 0.87, "rev-vdW-DF2": 0.72}, {"member": "Pt_S", "note": "Its reservoir is a metal that HSE06 suits poorly.", "HSE06": 2.27, "r²SCAN+rVV10": 2.61, "rev-vdW-DF2": 2.26}, {"member": "Au_S", "note": "A carrier spreads over the cell, so this value depends on the cell's size. In r²SCAN+rVV10 it moves by +0.14 eV from Γ to the zone's boundary.", "HSE06": 2.83, "r²SCAN+rVV10": 2.86, "rev-vdW-DF2": 2.33}, {"member": "Bi_S", "HSE06": 3.43, "r²SCAN+rVV10": 3.44, "rev-vdW-DF2": 3.19}], "agreement": {"margin": 0.1, "all methods": {"on_each_member's_sign": {"agree": 29, "disagree": 0, "too_close_to_tell": 1}, "on_each_pair's_order": {"agree": 384, "disagree": 14, "too_close_to_tell": 37}}, "r²SCAN+rVV10 against HSE06": {"on_each_member's_sign": {"agree": 30, "disagree": 0}, "on_each_pair's_order": {"agree": 399, "disagree": 3, "too_close_to_tell": 33}, "mean_difference": -0.0317, "mean_absolute_difference_as_percent_of_the_mean_size": 4.8, "mean_absolute_difference_in_changes_between_members_as_percent_of_their_mean_size": 10.7}, "rev-vdW-DF2 against HSE06": {"on_each_member's_sign": {"agree": 29, "disagree": 0, "too_close_to_tell": 1}, "on_each_pair's_order": {"agree": 388, "disagree": 13, "too_close_to_tell": 34}, "mean_difference": -0.428, "mean_absolute_difference_as_percent_of_the_mean_size": 14.7, "mean_absolute_difference_in_changes_between_members_as_percent_of_their_mean_size": 17.6}}}, {"quantity": "the (+1/0) level, in eV above the middle of each method's own gap", "methods_and_checks": ["Plane-wave DFT in our DFT code, of single defects or pairs in free-standing monolayers, in cells of 72 to 252 sites at Γ, with no spin–orbit coupling. Each charge's lowest shape and spin was searched for, and charged cells are corrected to a lone defect. HSE06, r²SCAN+rVV10 and rev-vdW-DF2 are relaxed on their own lattices. The screened hybrid, whose exact exchange follows the sheet's screening, is a single point on HSE06's structure. X_Y is X on a site of Y, v a vacancy, ad an adatom and i an interstitial. The levels missed their lab check, by about 15% of the gap against 12 that were measured on substrates, and ordered those no better than chance. HSE06's type of doping was right in 24 of 26 cases. No formation energy was checked against a measurement."], "members": [{"member": "v_S", "note": "HSE06's gap is 2.05 eV. A carrier spreads over the cell, so this is a shallow, band-like level whose depth is mostly set by the cell's size, above all in the screened hybrid. In r²SCAN+rVV10 it moves by +0.08 eV from Γ to the zone's boundary.", "HSE06": 0.78, "screened hybrid": 0.78, "r²SCAN+rVV10": 0.57, "rev-vdW-DF2": 0.37}, {"member": "H_S", "note": "HSE06's gap is 2.05 eV. A carrier spreads over the cell, so this is a shallow, band-like level whose depth is mostly set by the cell's size, above all in the screened hybrid. In r²SCAN+rVV10 it moves by +0.07 eV from Γ to the zone's boundary.", "HSE06": 0.79, "screened hybrid": 0.78, "r²SCAN+rVV10": 0.57, "rev-vdW-DF2": 0.38}, {"member": "B_S", "note": "HSE06's gap is 2.05 eV. A carrier spreads over the cell, so this is a shallow, band-like level whose depth is mostly set by the cell's size, above all in the screened hybrid. In r²SCAN+rVV10 it moves by +0.06 eV from Γ to the zone's boundary.", "HSE06": 0.76, "screened hybrid": 0.75, "r²SCAN+rVV10": 0.55, "rev-vdW-DF2": 0.37}, {"member": "C_S", "note": "HSE06's gap is 2.05 eV. At the charge 0 the same atoms were 0.4 eV lower as another defect, in HSE06, which isn't counted. In HSE06 the charge +1 is never the lowest (negative U).", "HSE06": -0.13, "screened hybrid": -0.14, "r²SCAN+rVV10": -0.16, "rev-vdW-DF2": -0.27}, {"member": "N_S", "note": "HSE06's gap is 2.05 eV. A carrier spreads over the cell at one of the two charges, so this value depends on the cell's size. In r²SCAN+rVV10 it moves by +0.14 eV from Γ to the zone's boundary. In HSE06 the charge 0 is never the lowest (negative U).", "HSE06": -0.48, "screened hybrid": -0.71, "r²SCAN+rVV10": -1.0, "rev-vdW-DF2": -1.13}, {"member": "O_S", "note": "No such level was found in or near the gap."}, {"member": "F_S", "note": "HSE06's gap is 2.05 eV. A carrier spreads over the cell, so this is a shallow, band-like level whose depth is mostly set by the cell's size, above all in the screened hybrid. In r²SCAN+rVV10 it moves by +0.05 eV from Γ to the zone's boundary.", "HSE06": 0.81, "screened hybrid": 0.81, "r²SCAN+rVV10": 0.59, "rev-vdW-DF2": 0.4}, {"member": "Al_S", "note": "HSE06's gap is 2.05 eV. In r²SCAN+rVV10, rev-vdW-DF2 and r²SCAN+rVV10 with spin–orbit coupling a carrier spreads over the cell, unlike in HSE06. At the charge +1, r²SCAN+rVV10 has another shape or spin than HSE06, and rev-vdW-DF2 starts from that.", "HSE06": 0.76, "screened hybrid": 0.73, "r²SCAN+rVV10": 0.57, "rev-vdW-DF2": 0.37}, {"member": "Si_S", "note": "HSE06's gap is 2.05 eV. A carrier spreads over the cell at one of the two charges, so this value depends on the cell's size. In r²SCAN+rVV10 it moves by +0.06 eV from Γ to the zone's boundary. At the charge 0, r²SCAN+rVV10 has another shape or spin than HSE06, and rev-vdW-DF2 starts from that.", "HSE06": 0.65, "screened hybrid": 0.55, "r²SCAN+rVV10": 0.59, "rev-vdW-DF2": 0.4}, {"member": "P_S", "note": "HSE06's gap is 2.05 eV. In rev-vdW-DF2 a carrier spreads over the cell, unlike in HSE06. In HSE06 the charge 0 is never the lowest (negative U).", "HSE06": 0.05, "screened hybrid": -0.12, "r²SCAN+rVV10": -0.16, "rev-vdW-DF2": -0.1}, {"member": "Cl_S", "note": "HSE06's gap is 2.05 eV. A carrier spreads over the cell, so this is a shallow, band-like level whose depth is mostly set by the cell's size, above all in the screened hybrid. In r²SCAN+rVV10 it moves by +0.07 eV from Γ to the zone's boundary.", "HSE06": 0.78, "screened hybrid": 0.78, "r²SCAN+rVV10": 0.56, "rev-vdW-DF2": 0.37}, {"member": "Ti_S", "note": "HSE06's gap is 2.05 eV. At the charge 0 the same atoms were 1.1 eV lower as another defect, in HSE06, which isn't counted.", "HSE06": 0.74, "screened hybrid": 0.71, "r²SCAN+rVV10": 0.56, "rev-vdW-DF2": 0.33}, {"member": "Ni_S", "note": "HSE06's gap is 2.05 eV. At the charge +1 the same atoms were 0.8 eV lower as another defect, in r²SCAN+rVV10's rough search, which isn't counted. At the charge 0 the same atoms were 0.1 eV lower as another defect, in HSE06, which isn't counted.", "HSE06": 0.7, "screened hybrid": 0.23}, {"member": "Cu_S", "note": "HSE06's gap is 2.05 eV. A carrier spreads over the cell, so this is a shallow, band-like level whose depth is mostly set by the cell's size, above all in the screened hybrid. In r²SCAN+rVV10 it moves by +0.06 eV from Γ to the zone's boundary.", "HSE06": 0.81, "screened hybrid": 0.81, "r²SCAN+rVV10": 0.59, "rev-vdW-DF2": 0.4}, {"member": "Ga_S", "note": "HSE06's gap is 2.05 eV. A carrier spreads over the cell, so this is a shallow, band-like level whose depth is mostly set by the cell's size, above all in the screened hybrid. In r²SCAN+rVV10 it moves by +0.06 eV from Γ to the zone's boundary.", "HSE06": 0.81, "screened hybrid": 0.8, "r²SCAN+rVV10": 0.58, "rev-vdW-DF2": 0.39}, {"member": "Ge_S", "note": "HSE06's gap is 2.05 eV. A carrier spreads over the cell, so this is a shallow, band-like level whose depth is mostly set by the cell's size, above all in the screened hybrid. In r²SCAN+rVV10 it moves by +0.00 eV from Γ to the zone's boundary. In the screened hybrid the charge 0 is never the lowest (negative U).", "HSE06": 0.79, "screened hybrid": 0.79, "r²SCAN+rVV10": 0.57, "rev-vdW-DF2": 0.38}, {"member": "As_S", "note": "HSE06's gap is 2.05 eV. In HSE06 the charge 0 is never the lowest (negative U).", "HSE06": 0.06, "screened hybrid": -0.11, "r²SCAN+rVV10": -0.13, "rev-vdW-DF2": -0.09}, {"member": "Se_S", "note": "No such level was found in or near the gap, though a (+2/0) level was."}, {"member": "Br_S", "note": "HSE06's gap is 2.05 eV. A carrier spreads over the cell, so this is a shallow, band-like level whose depth is mostly set by the cell's size, above all in the screened hybrid. In r²SCAN+rVV10 it moves by +0.07 eV from Γ to the zone's boundary.", "HSE06": 0.78, "screened hybrid": 0.78, "r²SCAN+rVV10": 0.56, "rev-vdW-DF2": 0.37}, {"member": "Y_S", "note": "HSE06's gap is 2.05 eV. In r²SCAN+rVV10, rev-vdW-DF2, r²SCAN+rVV10 with spin–orbit coupling and r²SCAN+rVV10 in VASP a carrier spreads over the cell, unlike in HSE06. At the charge 0, r²SCAN+rVV10 has another shape or spin than HSE06, and rev-vdW-DF2 starts from that. At the charge 0 the same atoms were 0.8 eV lower as another defect, in HSE06, which isn't counted.", "HSE06": 0.76, "screened hybrid": 0.73, "r²SCAN+rVV10": 0.57, "rev-vdW-DF2": 0.4}, {"member": "Zr_S", "note": "HSE06's gap is 2.05 eV. In r²SCAN+rVV10, rev-vdW-DF2, r²SCAN+rVV10 with spin–orbit coupling and r²SCAN+rVV10 in the large cell a carrier spreads over the cell, unlike in HSE06. At the charge 0, r²SCAN+rVV10 has another shape or spin than HSE06, and rev-vdW-DF2 starts from that. At the charge 0 the same atoms were 1.2 eV lower as another defect, in HSE06, which isn't counted.", "HSE06": 0.74, "screened hybrid": 0.74, "r²SCAN+rVV10": 0.52, "rev-vdW-DF2": 0.23}, {"member": "Pd_S", "note": "HSE06's gap is 2.05 eV. In HSE06 the charge +1 is never the lowest (negative U).", "HSE06": -0.22, "screened hybrid": -0.33, "r²SCAN+rVV10": -0.37, "rev-vdW-DF2": -0.42}, {"member": "In_S", "note": "HSE06's gap is 2.05 eV. A carrier spreads over the cell, so this is a shallow, band-like level whose depth is mostly set by the cell's size, above all in the screened hybrid. In r²SCAN+rVV10 it moves by +0.04 eV from Γ to the zone's boundary.", "HSE06": 0.8, "screened hybrid": 0.79, "r²SCAN+rVV10": 0.57, "rev-vdW-DF2": 0.39}, {"member": "Sn_S", "note": "HSE06's gap is 2.05 eV. A carrier spreads over the cell, so this is a shallow, band-like level whose depth is mostly set by the cell's size, above all in the screened hybrid. In r²SCAN+rVV10 it moves by +0.03 eV from Γ to the zone's boundary.", "HSE06": 0.79, "screened hybrid": 0.79, "r²SCAN+rVV10": 0.57, "rev-vdW-DF2": 0.38}, {"member": "Sb_S", "note": "HSE06's gap is 2.05 eV. At the charge +1, r²SCAN+rVV10 has another shape or spin than HSE06, and rev-vdW-DF2 starts from that.", "HSE06": 0.25, "screened hybrid": 0.11, "r²SCAN+rVV10": 0.13, "rev-vdW-DF2": 0.08}, {"member": "Te_S", "note": "HSE06's gap is 2.05 eV. In HSE06 the charge +1 is never the lowest (negative U).", "HSE06": -0.77, "screened hybrid": -0.8, "r²SCAN+rVV10": -0.73, "rev-vdW-DF2": -0.6}, {"member": "I_S", "note": "HSE06's gap is 2.05 eV. A carrier spreads over the cell, so this is a shallow, band-like level whose depth is mostly set by the cell's size, above all in the screened hybrid. In r²SCAN+rVV10 it moves by +0.07 eV from Γ to the zone's boundary.", "HSE06": 0.77, "screened hybrid": 0.77, "r²SCAN+rVV10": 0.55, "rev-vdW-DF2": 0.36}, {"member": "Pt_S", "note": "HSE06's gap is 2.05 eV. In HSE06 and the screened hybrid the perfect sheet's own level for trapped holes is deeper than this one or within 0.2 eV of it, so in this step the defect holds them little better, if at all. At the charge +1 the carrier is lower when spread over the cell in r²SCAN+rVV10, where a higher state that holds it is counted. In HSE06 the charge +1 is never the lowest (negative U).", "HSE06": -1.0, "screened hybrid": -1.1, "r²SCAN+rVV10": -1.12}, {"member": "Au_S", "note": "HSE06's gap is 2.05 eV. A carrier spreads over the cell, so this is a shallow, band-like level whose depth is mostly set by the cell's size, above all in the screened hybrid. In r²SCAN+rVV10 it moves by +0.06 eV from Γ to the zone's boundary.", "HSE06": 0.81, "screened hybrid": 0.8, "r²SCAN+rVV10": 0.59, "rev-vdW-DF2": 0.39}, {"member": "Bi_S", "note": "HSE06's gap is 2.05 eV.", "HSE06": 0.39, "screened hybrid": 0.37, "r²SCAN+rVV10": 0.32, "rev-vdW-DF2": 0.23}], "agreement": {"margin": 0.1, "all methods": {"on_each_member's_sign": {"agree": 25, "disagree": 0, "too_close_to_tell": 3}, "on_each_pair's_order": {"agree": 203, "disagree": 3, "too_close_to_tell": 172}}, "screened hybrid against HSE06": {"on_each_member's_sign": {"agree": 26, "disagree": 0, "too_close_to_tell": 2}, "on_each_pair's_order": {"agree": 220, "disagree": 1, "too_close_to_tell": 157}, "mean_difference": -0.0604, "mean_absolute_difference_as_percent_of_the_mean_size": 9.4, "mean_absolute_difference_in_changes_between_members_as_percent_of_their_mean_size": 17.5}, "r²SCAN+rVV10 against HSE06": {"on_each_member's_sign": {"agree": 25, "disagree": 0, "too_close_to_tell": 2}, "on_each_pair's_order": {"agree": 193, "disagree": 1, "too_close_to_tell": 157}, "mean_difference": -0.188, "mean_absolute_difference_as_percent_of_the_mean_size": 29.8, "mean_absolute_difference_in_changes_between_members_as_percent_of_their_mean_size": 17.2}, "rev-vdW-DF2 against HSE06": {"on_each_member's_sign": {"agree": 23, "disagree": 0, "too_close_to_tell": 3}, "on_each_pair's_order": {"agree": 167, "disagree": 1, "too_close_to_tell": 157}, "mean_difference": -0.335, "mean_absolute_difference_as_percent_of_the_mean_size": 55.5, "mean_absolute_difference_in_changes_between_members_as_percent_of_their_mean_size": 36.3}}}, {"quantity": "the (0/-1) level, in eV above the middle of each method's own gap", "methods_and_checks": ["Plane-wave DFT in our DFT code, of single defects or pairs in free-standing monolayers, in cells of 72 to 252 sites at Γ, with no spin–orbit coupling. Each charge's lowest shape and spin was searched for, and charged cells are corrected to a lone defect. HSE06, r²SCAN+rVV10 and rev-vdW-DF2 are relaxed on their own lattices. The screened hybrid, whose exact exchange follows the sheet's screening, is a single point on HSE06's structure. X_Y is X on a site of Y, v a vacancy, ad an adatom and i an interstitial. The levels missed their lab check, by about 15% of the gap against 12 that were measured on substrates, and ordered those no better than chance. HSE06's type of doping was right in 24 of 26 cases. No formation energy was checked against a measurement."], "members": [{"member": "v_S", "note": "No such level was found in or near the gap."}, {"member": "H_S", "note": "No such level was found in or near the gap."}, {"member": "B_S", "note": "HSE06's gap is 2.05 eV. A carrier spreads over the cell at one of the two charges, so this value depends on the cell's size. In r²SCAN+rVV10 it moves by -0.02 eV from Γ to the zone's boundary. At the charge -1 the carrier is lower when spread over the cell in HSE06 and r²SCAN+rVV10, where a higher state that holds it is counted. In HSE06 the charge -1 is never the lowest (negative U).", "HSE06": 1.37, "screened hybrid": 1.25, "r²SCAN+rVV10": 1.28, "rev-vdW-DF2": 1.21}, {"member": "C_S", "note": "HSE06's gap is 2.05 eV. At the charge 0 the same atoms were 0.4 eV lower as another defect, in HSE06, which isn't counted. In HSE06 the charge -1 is never the lowest (negative U).", "HSE06": 0.55, "screened hybrid": 0.35, "r²SCAN+rVV10": 0.32, "rev-vdW-DF2": 0.4}, {"member": "N_S", "note": "HSE06's gap is 2.05 eV. A carrier spreads over the cell, so this is a shallow, band-like level whose depth is mostly set by the cell's size, above all in the screened hybrid. In r²SCAN+rVV10 it moves by -0.17 eV from Γ to the zone's boundary. In HSE06 the charge 0 is never the lowest (negative U).", "HSE06": -0.81, "screened hybrid": -0.82, "r²SCAN+rVV10": -0.59, "rev-vdW-DF2": -0.39}, {"member": "O_S", "note": "No such level was found in or near the gap."}, {"member": "F_S", "note": "No such level was found in or near the gap."}, {"member": "Al_S", "note": "No such level was found in or near the gap."}, {"member": "Si_S", "note": "HSE06's gap is 2.05 eV. The defect overlaps its images, so this value depends on the cell's size. In r²SCAN+rVV10 it moves by -0.23 eV from Γ to the zone's boundary. In r²SCAN+rVV10, rev-vdW-DF2 and r²SCAN+rVV10 with spin–orbit coupling a carrier spreads over the cell, unlike in HSE06. At the charge 0, r²SCAN+rVV10 has another shape or spin than HSE06, and rev-vdW-DF2 starts from that. In HSE06 the charge -1 is never the lowest (negative U).", "HSE06": 0.93, "screened hybrid": 0.77, "r²SCAN+rVV10": 0.83, "rev-vdW-DF2": 1.12}, {"member": "P_S", "note": "HSE06's gap is 2.05 eV. In rev-vdW-DF2 a carrier spreads over the cell, unlike in HSE06. In HSE06 the charge 0 is never the lowest (negative U).", "HSE06": -0.27, "screened hybrid": -0.3, "r²SCAN+rVV10": -0.3, "rev-vdW-DF2": -0.31}, {"member": "Cl_S", "note": "No such level was found in or near the gap."}, {"member": "Ti_S", "note": "HSE06's gap is 2.05 eV. At the charge 0 the same atoms were 1.1 eV lower as another defect, in HSE06, which isn't counted.", "HSE06": 1.12, "screened hybrid": 1.1}, {"member": "Ni_S", "note": "No such level was found in or near the gap."}, {"member": "Cu_S", "note": "No such level was found in or near the gap."}, {"member": "Ga_S", "note": "No such level was found in or near the gap."}, {"member": "Ge_S", "note": "HSE06's gap is 2.05 eV. A carrier spreads over the cell at one of the two charges, so this value depends on the cell's size. In r²SCAN+rVV10 it moves by -0.20 eV from Γ to the zone's boundary. In the screened hybrid the charge 0 is never the lowest (negative U).", "HSE06": 0.85, "screened hybrid": 0.56, "r²SCAN+rVV10": 0.88, "rev-vdW-DF2": 1.21}, {"member": "As_S", "note": "HSE06's gap is 2.05 eV. In HSE06 the charge 0 is never the lowest (negative U).", "HSE06": -0.13, "screened hybrid": -0.18, "r²SCAN+rVV10": -0.18, "rev-vdW-DF2": -0.15}, {"member": "Se_S", "note": "No such level was found in or near the gap."}, {"member": "Br_S", "note": "No such level was found in or near the gap."}, {"member": "Y_S", "note": "No such level was found in or near the gap."}, {"member": "Zr_S", "note": "HSE06's gap is 2.05 eV. In r²SCAN+rVV10, rev-vdW-DF2, r²SCAN+rVV10 with spin–orbit coupling and r²SCAN+rVV10 in the large cell a carrier spreads over the cell, unlike in HSE06. At the charge 0, r²SCAN+rVV10 has another shape or spin than HSE06, and rev-vdW-DF2 starts from that. At the charge 0 the same atoms were 1.2 eV lower as another defect, in HSE06, which isn't counted.", "HSE06": 1.0, "screened hybrid": 0.89, "r²SCAN+rVV10": 0.92, "rev-vdW-DF2": 0.81}, {"member": "Pd_S", "note": "No such level was found in or near the gap."}, {"member": "In_S", "note": "No such level was found in or near the gap."}, {"member": "Sn_S", "note": "HSE06's gap is 2.05 eV. A carrier spreads over the cell at one of the two charges, so this value depends on the cell's size. In r²SCAN+rVV10 it moves by -0.28 eV from Γ to the zone's boundary. At the charge -1 the carrier is lower when spread over the cell in r²SCAN+rVV10, where a higher state that holds it is counted. In HSE06 the charge -1 is never the lowest (negative U).", "HSE06": 1.43, "screened hybrid": 1.2, "r²SCAN+rVV10": 1.48}, {"member": "Sb_S", "note": "HSE06's gap is 2.05 eV.", "HSE06": 0.38, "screened hybrid": 0.34, "r²SCAN+rVV10": 0.33, "rev-vdW-DF2": 0.28}, {"member": "Te_S", "note": "No such level was found in or near the gap."}, {"member": "I_S", "note": "No such level was found in or near the gap."}, {"member": "Pt_S", "note": "No such level was found in or near the gap."}, {"member": "Au_S", "note": "No such level was found in or near the gap."}, {"member": "Bi_S", "note": "HSE06's gap is 2.05 eV.", "HSE06": 0.64, "screened hybrid": 0.6, "r²SCAN+rVV10": 0.58, "rev-vdW-DF2": 0.51}], "agreement": {"margin": 0.1, "all methods": {"on_each_member's_sign": {"agree": 12, "disagree": 0}, "on_each_pair's_order": {"agree": 55, "disagree": 2, "too_close_to_tell": 9}}, "screened hybrid against HSE06": {"on_each_member's_sign": {"agree": 12, "disagree": 0}, "on_each_pair's_order": {"agree": 59, "disagree": 0, "too_close_to_tell": 7}, "mean_difference": -0.108, "mean_absolute_difference_as_percent_of_the_mean_size": 13.7, "mean_absolute_difference_in_changes_between_members_as_percent_of_their_mean_size": 13.4}, "r²SCAN+rVV10 against HSE06": {"on_each_member's_sign": {"agree": 11, "disagree": 0}, "on_each_pair's_order": {"agree": 49, "disagree": 0, "too_close_to_tell": 6}, "mean_difference": -0.0355, "mean_absolute_difference_as_percent_of_the_mean_size": 11.8, "mean_absolute_difference_in_changes_between_members_as_percent_of_their_mean_size": 14.7}, "rev-vdW-DF2 against HSE06": {"on_each_member's_sign": {"agree": 10, "disagree": 0}, "on_each_pair's_order": {"agree": 38, "disagree": 1, "too_close_to_tell": 6}, "mean_difference": 0.018, "mean_absolute_difference_as_percent_of_the_mean_size": 25.4, "mean_absolute_difference_in_changes_between_members_as_percent_of_their_mean_size": 31.8}}}]}